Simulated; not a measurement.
{"formula": "Re3Se4Br", "space_group": "P2_1/c", "property": "electric field gradients and quadrupole couplings", "method": {"name": "r²SCAN", "program": "dft", "known_error": "In our tests on 74 crystals, 83 quadrupole couplings of various elements lay typically 10% from the measured ones, and within 25% four times in five, though small ones can be far off."}, "notes": ["The gradients are for atoms at rest. Vzz is the tensor's principal value of largest size. A coupling is the size of eQVzz/h, for the isotope's tabulated quadrupole moment Q (Stone, IAEA, INDC(NDS)-0833, 2021). A site's number counts its element's sites in the structure's order. The gradients are calculated with harder PAW data than usual, which can change the gradients at elements other than Re by about a tenth.", "Spin–orbit coupling is left out, which can move the gradients at and beside Re. In our tests it moved some heavy elements' by next to nothing, and Bi's in Bi₂Se₃ by over half.", "The remaining notes are on the crystal's structure and ground state.", "The gap in r²SCAN is typically 20 to 30% too narrow, by our tests.", "With spin–orbit coupling a gap in r²SCAN is usually too narrow, so it needn't be nearer the real one than the gap without."], "caution": "Some of these results are doubtful; see the notes after them.", "values": {"sites": {"Re1": {"Vzz_1e21_V_per_m2": 11.6, "asymmetry": 0.42, "Vzz_axis": "at 79° to its shortest bond (to Se)", "isotope": "187Re", "quadrupole_coupling_size_MHz": 543, "highest_NQR_line_MHz": 158}, "Re2": {"Vzz_1e21_V_per_m2": 10.9, "asymmetry": 0.64, "Vzz_axis": "towards a neighbouring Br", "isotope": "187Re", "quadrupole_coupling_size_MHz": 511, "highest_NQR_line_MHz": 144}, "Re3": {"Vzz_1e21_V_per_m2": -12.6, "asymmetry": 0.93, "Vzz_axis": "towards a neighbouring Se", "isotope": "187Re", "quadrupole_coupling_size_MHz": 593, "highest_NQR_line_MHz": 159}, "Se1": {"Vzz_1e21_V_per_m2": 4.16, "asymmetry": 0.59}, "Se2": {"Vzz_1e21_V_per_m2": -10.3, "asymmetry": 0.7}, "Se3": {"Vzz_1e21_V_per_m2": 5.93, "asymmetry": 0.09}, "Se4": {"Vzz_1e21_V_per_m2": 4.54, "asymmetry": 0.58}, "Br": {"Vzz_1e21_V_per_m2": 38.1, "asymmetry": 0.76, "isotope": "79Br", "quadrupole_coupling_size_MHz": 284, "highest_NQR_line_MHz": 155}}}, "structure": {"cell": {"a": 6.646, "b": 11.925, "c": 11.557, "beta": 113.13}, "sites": [["Re", "4e", 0.029, 0.1391, 0.4358], ["Re", "4e", 0.0271, 0.0696, 0.649], ["Re", "4e", 0.298, 0.5189, 0.0604], ["Se", "4e", 0.2364, 0.7175, 0.9798], ["Se", "4e", 0.2756, 0.0532, 0.3392], ["Se", "4e", 0.2873, 0.585, 0.2646], ["Se", "4e", 0.3437, 0.1793, 0.6423], ["Br", "4e", 0.0848, 0.1542, 0.8705]], "relaxed_in": "r²SCAN", "starting_structure": "a measured one from the Crystallography Open Database"}, "ground_state": {"method": "r²SCAN", "program": "dft", "energy_above_hull_meV_per_atom": 0, "magnetic_order": "none"}, "notes_on_the_results": {"notes": ["By Löwdin's projections, Re1's d orbitals hold 5.85 electrons, and dxy + dx²−y² − (dxz + dyz)/2 − dz² is +0.11, with z along the axis of Vzz; Re2's d orbitals hold 5.86 electrons, and dxy + dx²−y² − (dxz + dyz)/2 − dz² is +0.10, with z along the axis of Vzz; Re3's d orbitals hold 5.89 electrons, and dxy + dx²−y² − (dxz + dyz)/2 − dz² is −0.07, with z along the axis of Vzz. These counts move charge from anions to cations, so they compare only between sites with like neighbours, and to about 0.03 electron. A positive imbalance makes Vzz more positive, but uneven p orbitals, which aren't counted, often outweigh it.", "Where the asymmetry is near 1, Vzz's sign and axis say little.", "The remaining notes are on the crystal's structure and ground state.", "Its volume ends 7% larger than in the measured structure from which it began, which is beyond the usual error.", "Learned potentials relaxed some other structures of this formula and put them higher, and DFT didn't calculate them, so one may still be lower.", "The ground state's band edges weren't searched for again with spin–orbit coupling, so its gap with that may be too wide."]}, "run_times": {"this_property": ["r²SCAN single point with electric field gradients (32 atoms, 48 k-points, 800 eV cutoff): 4.8 min on 16 vCPUs (AMD EPYC).", "r²SCAN single point (32 atoms, 48 k-points): 56 s on 16 vCPUs (AMD EPYC).", "Together these used 93 vCPU-minutes."]}}